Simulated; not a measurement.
{"formula": "MnTiO3", "space_group": "R-3", "property": "the electronic and static permittivities, Born charges and optical vibrations at Γ", "method": {"name": "the dielectric response, starting from the crystal as relaxed in r²SCAN+D4", "program": "our DFT code", "run_in": "r²SCAN+D4, with HSE06's ε∞", "as_run": ["Our DFT code calculated the vibrations at Γ and the Born charges in r²SCAN+D4, from the forces and the Berry phases with atoms moved, for the relaxed crystal, in its magnetic order. Perturbation theory here doesn't take that functional with spin, so the electronic permittivity is HSE06's, on the same structure. In our tests HSE06's electronic permittivity was 5% below the measured one in MnO, and 7 to 25% below PBEsol+U's in four oxides."], "by_quantity": ["birefringence: HSE06, on the structure from r²SCAN+D4, of the electrons alone, at long wavelengths; in size", "electronic permittivity: HSE06, on the structure from r²SCAN+D4", "refractive index: HSE06, on the structure from r²SCAN+D4, of the electrons alone, at long wavelengths"], "in_general": "Perturbation theory gives the electronic permittivity and, except in most magnets, the Born charges. Where it can't take the ground state's functional, another stands in. Harmonic vibrations give the ions' part. Against measurements, r²SCAN's electronic permittivity was typically 5% off (HSE06's 2%), at worst 31% high or 66% low, and the top frequency 3%. Across 120 crystals, r²SCAN's static permittivity was typically 4% off below 20, and 21% above. Our DFT code gives the electrons' response and force constants. A repeat uses VASP. Our own scripts take slopes where runs give only forces or Berry phases, impose symmetry and sum rules, find the modes, and apply Gonze and Lee's formulas."}, "notes": ["Our DFT code calculated the vibrations at Γ and the Born charges in r²SCAN+D4, from the forces and the Berry phases with atoms moved, for the relaxed crystal, in its magnetic order. Perturbation theory here doesn't take that functional with spin, so the electronic permittivity is HSE06's, on the same structure. In our tests HSE06's electronic permittivity was 5% below the measured one in MnO, and 7 to 25% below PBEsol+U's in four oxides."], "structure": {"cell": {"a": 5.107, "c": 14.163}, "sites": [["Mn", "6c", 0, 0, 0.1417], ["Ti", "6c", 0, 0, 0.3532], ["O", "18f", 0.0153, 0.3746, 0.922]], "relaxed_in": "r²SCAN+D4", "starting_structure": "a measured one from the Crystallography Open Database"}, "values": {"electronic_permittivity": "5.18 (in HSE06, on the structure from r²SCAN+D4)", "static_permittivity": 21.8, "refractive_index": "2.276 (in HSE06, on the structure from r²SCAN+D4)", "birefringence": "0.174 (in HSE06, on the structure from r²SCAN+D4)", "lowest_optical_vibration_at_Γ_in_cm⁻¹": "164 (in r²SCAN+D4)", "highest_vibration_at_Γ_without_the_longitudinal_shift_in_cm⁻¹": "671 (in r²SCAN+D4)", "highest_vibration_at_Γ_with_the_longitudinal_shift_in_cm⁻¹": 774}, "notes_on_the_results": {"notes": ["Electronic permittivity ε∞, with the ions held: 5.44 in the plane of a and b and 4.66 along c, with a mean of 5.18. Well below the gap and above the vibrations, the mean gives a refractive index of 2.276, and the birefringence is 0.174, with the lower index for a field along c.", "Born charges in e, as means over directions: Mn +2.62, Ti +5.09 (principal values +3.65, +5.80 and +5.80), O −2.57 (principal values −3.81, −2.51 and −1.39).", "Static permittivity, with the ions free and the cell held: 24.4 in the plane of a and b and 16.7 along c, with a mean of 21.8. Of the 16.6 that the ions add to the mean, 6.86 comes from the vibration at 287 cm⁻¹ (kinetic energy 72% O and 23% Ti), 2.90 from that at 222 cm⁻¹ (53% Mn and 44% O) and 2.27 from that at 409 cm⁻¹ (92% O). The lowest vibration that adds 0.1 or more is at 212 cm⁻¹ (58% Mn, 25% Ti and 17% O), and adds 1.59. The polar vibrations' mean frequency, weighted by what each adds and taken over inverse squares, is 287 cm⁻¹.", "Optical vibrations at Γ, without the longitudinal shift, run from 164 to 671 cm⁻¹, and number 27. The lowest one's kinetic energy is 89% Mn, and the highest one's 95% O. With the field that a long polar wave brings, the highest frequency in any direction is 774 cm⁻¹, and that vibration's kinetic energy is 68% O and 29% Ti.", "For comparison, the crystal was relaxed again and calculated wholly in PBEsol, with a U of 3.9 eV on Mn, without dispersion forces. Its volume there is 1.6% larger. That gives a mean electronic permittivity of 5.94 and a static one of 23.2, with the lowest vibration at 160 cm⁻¹."]}, "run_times": {"this_calculation": ["Our DFT code, r²SCAN+D4 finite-difference Γ-point phonons with their ground state (10 atoms, 162 k-points, spin-polarised): 6.0 min on 16 vCPUs (Intel Xeon).", "Our DFT code, r²SCAN+D4 single point with Berry-phase polarisation (10 atoms, 6×6×6 k-mesh, spin-polarised): 45 s on 4 vCPUs (Intel Xeon).", "Our DFT code, r²SCAN+D4 single point with Berry-phase polarisation, 10 runs (10 atoms, 6×6×6 k-mesh, spin-polarised): 25 to 48 s each on 16 vCPUs, summing to 5.8 min.", "Our DFT code, HSE06 single point (10 atoms, 50 k-points, spin-polarised): 55 s on 16 vCPUs (Intel Xeon).", "Our DFT code, HSE06 DFPT permittivity and Born charges with their ground state (10 atoms, 50 k-points, spin-polarised): 6.2 min on 16 vCPUs (AMD EPYC).", "Our DFT code, PBEsol+U single point, 2 runs (10 atoms, spin-polarised): 9 s (98 k-points) and 24 s (432 k-points) on 4 vCPUs (AMD EPYC).", "Our DFT code, PBEsol+U relaxation (10 atoms, 98 k-points, spin-polarised, 6 steps): 62 s on 4 vCPUs (Intel Xeon).", "Our DFT code, PBEsol+U single point with band energies (10 atoms, 432 k-points, bands at 92 k-points, spin-polarised): 10 s on 16 vCPUs (AMD EPYC).", "Our DFT code, PBEsol+U single point with band energies, 2 runs (10 atoms, 432 k-points, spin-polarised): 25 s (bands at 37 k-points) and 29 s (bands at 52 k-points) on 4 vCPUs (AMD EPYC).", "Our DFT code, PBEsol+U DFPT Γ-point phonons, permittivity and Born charges with their ground state (10 atoms, 162 k-points, spin-polarised): 2.1 min on 16 vCPUs (AMD EPYC).", "Together these used 5.9 vCPU-hours."]}}